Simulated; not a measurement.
{"formula": "PdTeBrCl", "space_group": "P-1", "property": "electric field gradients and quadrupole couplings", "method": {"name": "r²SCAN+rVV10", "program": "dft", "known_error": "In our tests on 74 crystals, 83 quadrupole couplings of various elements lay typically 10% from the measured ones, and within 25% four times in five, though small ones can be far off."}, "notes": ["The gradients are for atoms at rest. Vzz is the tensor's principal value of largest size. A coupling is the size of eQVzz/h, for the isotope's tabulated quadrupole moment Q (Stone, IAEA, INDC(NDS)-0833, 2021).", "Spin–orbit coupling is left out, which can move the gradients at and beside Te. In our tests it moved some heavy elements' by next to nothing, and Bi's in Bi₂Se₃ by over half."], "caution": "The crystal's structure or ground state is in some doubt; see the notes after the results.", "values": {"sites": {"Pd": {"Vzz_1e21_V_per_m2": null}, "Te": {"Vzz_1e21_V_per_m2": 58.4, "asymmetry": 0.26}, "Br": {"Vzz_1e21_V_per_m2": -17.9, "asymmetry": 0.66, "isotope": "79Br", "quadrupole_coupling_size_MHz": 134, "highest_NQR_line_MHz": 71.6}, "Cl": {"Vzz_1e21_V_per_m2": 21.8, "asymmetry": 0.17, "Vzz_axis": "towards a neighbouring Te", "isotope": "35Cl", "quadrupole_coupling_size_MHz": 43.1, "highest_NQR_line_MHz": 21.7}}}, "structure": {"cell": {"a": 4.015, "b": 6.819, "c": 7.919, "alpha": 71.22, "beta": 84.09, "gamma": 85.25}, "sites": [["Pd", "2i", 0.235, 0.2562, 0.4908], ["Te", "2i", 0.3166, 0.9891, 0.3211], ["Br", "2i", 0.1816, 0.48, 0.7009], ["Cl", "2i", 0.3104, 0.8054, 0.9316]], "relaxed_in": "r²SCAN+rVV10", "starting_structure": "a calculated one, made by putting other elements into a structure from the Materials Project or the Crystallography Open Database and relaxing it with the learned potential PET-OMat"}, "ground_state": {"method": "r²SCAN+rVV10", "program": "dft", "energy_above_hull_meV_per_atom": 4, "magnetic_order": "none"}, "notes_on_the_results": {"notes": ["In 10²¹ V/m², Vzz comes out as +1.86 (asymmetry 0.42) at Pd. That isn't given as a value, since it's what is left of large parts that cancel, on which our codes have disagreed.", "By Löwdin's projections, Cl's p orbital along the axis of Vzz holds 1.52 electrons, and the two across it 1.92 each on average. These counts move charge from anions to cations, so they compare only between sites with like neighbours, and to about 0.03 electron. In our tests such counts followed large changes of a gradient, but not always those of about 10%.", "The remaining notes are on the crystal's structure and ground state.", "In our tests on compounds of Rh, Ir, Pd, Pt or Au with oxygen or a halogen, so narrow a gap in r²SCAN+rVV10 was typically 45 to 65% narrower than HSE06's, which may itself be too wide."]}, "run_times": {"this_property": ["r²SCAN+rVV10 single point with electric field gradients (8 atoms, 200 k-points): 16 s on 16 vCPUs (Intel Xeon).", "r²SCAN+rVV10 single point (8 atoms, 200 k-points): 13 s on 16 vCPUs (Intel Xeon).", "Together these used 7.7 vCPU-minutes."]}}